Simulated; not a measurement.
{"formula": "Mg4Rh5Sn", "space_group": "P4/mmm", "property": "orbital make-up of the electronic states", "method": {"name": "r²SCAN, with Löwdin's projections of the states", "program": "our DFT code", "known_error": "In our tests on 61 crystals, our DFT code and VASP agreed within 0.05 eV on a centre and 1 point on a share nine times in ten, but another choice of orbitals often changes a share by 10 to 60% of itself, and typically moves a centre by 0.1 eV, or by 0.3 for an early metal's d and 0.7 for a metal's p."}, "notes": ["Our DFT code projects the states on free atoms' orbitals, made orthogonal by Löwdin's method, and our own script averages over energy, so counts and shares are approximate.", "A shell's centre is the mean energy of the middle 80% of its filled states, over all its element's atoms, and its marks are the means around their 10% and 90% points. Its count includes its share of the bonds, so a formally empty shell has one too.", "Energies are from the Fermi level, and states are counted down to −12 eV, or −17 for Sn 5s and Sn 5p. A shell may have gaps between its marks, so its centre is a mean and needn't be a level. Weight in a distant band can pull a mark far out, and the centre too.", "Densities of states are of both spins, and are converged to about 5%, except beside narrow peaks and in dips. Those at the Fermi level are averaged over about 0.1 eV, so beside a steep edge they take in its tail.", "The rest of the states lies in shells that aren't named, such as most elements' outer s, or in no orbital, as between the atoms. Most metals' empty p shells aren't projected on, so their neighbours' counts and shares take in part of that weight.", "These states are calculated without spin–orbit coupling, which would split Sn 5p."], "values": {"filled_shells": {"Rh 4d": {"electrons_per_atom": 8.8, "centre_eV": -2.06, "lower_mark_eV": -3.8, "upper_mark_eV": -0.7}, "Sn 5s": {"electrons_per_atom": 1.2, "centre_eV": -8.92, "lower_mark_eV": -11.0, "upper_mark_eV": -4.5}, "Sn 5p": {"electrons_per_atom": 2.6, "centre_eV": -4.56, "lower_mark_eV": -8.0, "upper_mark_eV": -1.4}}, "states_at_the_fermi_level_per_eV_per_atom": 0.32, "mean_states_per_eV_per_atom_in_ranges_from_the_fermi_level": {"−1.5 to 0 eV": 1.14, "−0.3 to 0 eV": 0.4, "0 to 0.3 eV": 0.33, "0 to 1.5 eV": 0.32}, "shares_at_the_fermi_level_percent": {"Rh 4d": 65, "Sn 5p": 5, "the rest": 30}, "states_at_the_fermi_level_per_eV_per_atom_of_its_element": {"Rh 4d": 0.42, "Sn 5s": 0.011, "Sn 5p": 0.15}}, "structure": {"cell": {"a": 3.129, "c": 15.486}, "sites": [["Mg", "2g", 0, 0, 0.0981], ["Mg", "2g", 0, 0, 0.2925], ["Rh", "1c", 0.5, 0.5, 0], ["Rh", "2h", 0.5, 0.5, 0.1966], ["Rh", "2h", 0.5, 0.5, 0.4004], ["Sn", "1b", 0, 0, 0.5]], "relaxed_in": "r²SCAN", "starting_structure": "a calculated one from the Alexandria database"}, "ground_state": {"method": "r²SCAN", "program": "our DFT code", "energy_above_hull_meV_per_atom": 75, "magnetic_order": "none"}, "notes_on_the_results": {"notes": ["Within 1.5 eV of the Fermi level the density of states, per eV and atom and averaged over about 0.1 eV, is highest (1.65) at −1.25 eV. Within 1.5 eV of the Fermi level it is lowest (0.24) at +0.75 eV."]}, "run_times": {"this_property": ["Our DFT code, r²SCAN single point with density of states (10 atoms, 363 k-points, 2,205-point k-mesh for the density of states): 13 s on 16 vCPUs (AMD EPYC)."]}}